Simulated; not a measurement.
{"conductor": "Cu (fcc)", "boundary": "Σ13 (320)[001] symmetric tilt boundary", "disorientation_deg": 22.6, "guest": "B", "series": ["The resistance that guests add to the Σ13 (320)[001] symmetric tilt boundary of Cu (fcc)", "The resistance that B adds to conductors' grain boundaries"], "method": "Landauer transmission at zero bias between two semi-infinite perfect crystals, from plane-wave PAW DFT in our DFT code, in r²SCAN, PBEsol and LAK (the meta-GGA of Lebeda, Aschebrock and Kümmel), all on one structure. The junction's potential comes from a slab of 99 atoms, with about 15 Å or more of each crystal, k-points that span 38 Å or more, a Gaussian smearing of 0.1 eV and no search for lower electronic states. Each crystal's potential comes from a bulk run of its own. The plane waves fade out smoothly around 450 eV in r²SCAN, 360 eV in PBEsol and 570 eV in LAK. The conductance per area, G, is averaged over the electrons' energies at 300 K, with the atoms at rest, and is summed over 1,453 inequivalent k-points in r²SCAN, which the program refined. With G₁ and G₂ the perfect crystals' ballistic conductances, the specific resistance is 1/G − (1/G₁ + 1/G₂)/2, a formula that takes the arriving electrons' directions to be randomised. 1 fΩ m² is 10⁻¹⁵ Ω m². Those sizes and methods are of the cell with 4.34 guests per nm². The clean boundary has the same cutoffs, in its own repeat.", "structure_found_by": "The clean boundary is flat, ordered and at 0 K. 3,648 trials on interatomic potentials, ranked by the learned potential PET-MAD, proposed its forms. r²SCAN relaxed the best in a periodic bicrystal, whose boundaries are about 13 Å apart, and this is the lowest that ended soundly, or the simplest that ties with it. It was then set between two perfect crystals at r²SCAN's lattice, which were held at the offset of that bicrystal's grains, and r²SCAN relaxed the 19 Å between them again, in a slab with about 7 Å or more of each. At 1.45 guests per nm², a learned potential proposed the guest's sites, r²SCAN relaxed 7 of them, and the lowest sound one was taken. Each denser cell starts from that site in a smaller repeat, with no new search, so it needn't be the lowest form at its coverage, and whether it would form wasn't calculated. Every cell was relaxed as a bicrystal with guests at one of its two boundaries, whose grains could part and slide, and then between perfect crystals as the clean one was. The guests are an ordered array, and not a random one. The dilute guest had no moment over 0.1 μB, so no cell has spin.", "tests": "On 15 ordered grain boundaries in 11 conductors, 25 Å of each crystal in the slab changed the resistance by at most 0.5%. Relaxing a region about 10 Å thicker around each of those boundaries changed its resistance by at most 2%. As a second code, SIESTA with TBtrans repeated 200 of our smaller ordered boundaries in PBEsol, on the same structures and by the same formula. Of those, 95 had a guest, and 183 were drawn at random. It gave no result on 2 more. Our DFT code's whole resistance differed from SIESTA's by a median 1.3%, and by at most 20%. In seven null tests, in which the guest was the host's own atom in a shaken supercell, the resistance came within 1.5% of the clean boundary's, and our margin for a real change is twice that. Without the refined run, what the guests add in the main method moved by a median 0.2% of the clean boundary's resistance, and by at most 3%, in 51 cells of 19 cases. A null test at copper's coherent twin was then 3.6% off, so without that run the margin is 7% at a boundary that reflects under a tenth.", "lab_check": "We found no usable measurement of what a known amount of an impurity adds to a boundary's resistance. On elemental metals' clean boundaries this method missed its lab check, as in earlier studies, since real polycrystals resisted up to several times as much.", "the_dilute_site": {"about": "In r²SCAN, PBEsol and RPBE, on r²SCAN's structures, scaled to each method's lattice, at a fixed length and at 0 K. A negative energy favours the boundary over the guest's lowest site in the bulk. In 20 tests, twice the area moved such an energy by about 0.04 eV on average (3 to 6% of the mean size), and by 0.2 eV at most. The lab check above isn't of these energies.", "sort": "an added atom", "distance_from_the_boundary's_plane_A": 0.0, "segregation_energy_eV": {"r²SCAN": -1.58, "PBEsol": -1.64, "RPBE": -1.25}}, "by_coverage": [{"guests_per_nm2": 1.45, "guests'_spacing_along_their_rows_and_between_those_A": [8.4, 8.2], "doubts": ["Some of these results are doubtful; see the notes after them."], "results": {"r²SCAN": {"specific_resistance_fOhm_m2": 0.177, "conductance_per_fOhm_m2": 0.9664, "perfect_crystal's_ballistic_conductance_per_fOhm_m2": 1.17, "percent_of_channels_reflected": 17.1, "program's_estimate_of_the_k_sum's_error_in_the_conductance_percent": 0.5}, "PBEsol": {"specific_resistance_fOhm_m2": 0.173, "conductance_per_fOhm_m2": 0.9707, "perfect_crystal's_ballistic_conductance_per_fOhm_m2": 1.17, "percent_of_channels_reflected": 16.8, "program's_estimate_of_the_k_sum's_error_in_the_conductance_percent": 0.5}, "LAK": {"specific_resistance_fOhm_m2": 0.184, "conductance_per_fOhm_m2": 0.9579, "perfect_crystal's_ballistic_conductance_per_fOhm_m2": 1.16, "percent_of_channels_reflected": 17.6, "program's_estimate_of_the_k_sum's_error_in_the_conductance_percent": 0.6}}, "clean_boundary's_specific_resistance_fOhm_m2": {"r²SCAN": 0.117, "PBEsol": 0.116, "LAK": 0.12}, "added_resistance_fOhm_m2": {"r²SCAN": 0.059, "PBEsol": 0.057, "LAK": 0.063}, "added_as_percent_of_the_clean": {"r²SCAN": 51, "PBEsol": 49, "LAK": 53}, "agreement": "All 3 methods with a value have it raise the resistance, by 49% to 53%.", "in_r²SCAN": {"guest's_neighbours_within_1.25_times_its_shortest_bonds_A": {"Cu": [2.08, 2.08, 2.18, 2.2, 2.2, 2.2, 2.2, 2.33, 2.33]}, "widening_over_the_clean_boundary_A": 0.06, "grains'_slide_from_the_start_A": 0.0, "largest_change_in_a_distance_under_3.5_A_from_the_start_A": 0.05, "guest's_Bader_charge_e": -0.36}, "notes_on_the_results": {"doubts": ["In r²SCAN and PBEsol and LAK this cell or the clean one lacks the second, refined self-consistent run, so their difference is less sure."]}}, {"guests_per_nm2": 4.34, "guests'_spacing_along_their_rows_and_between_those_A": [3.6, 6.4], "doubts": ["Some of these results are doubtful; see the notes after them."], "results": {"r²SCAN": {"specific_resistance_fOhm_m2": 0.324, "conductance_per_fOhm_m2": 0.8458, "perfect_crystal's_ballistic_conductance_per_fOhm_m2": 1.16, "percent_of_channels_reflected": 27.4, "program's_estimate_of_the_k_sum's_error_in_the_conductance_percent": 0.4}, "PBEsol": {"specific_resistance_fOhm_m2": 0.319, "conductance_per_fOhm_m2": 0.8501, "perfect_crystal's_ballistic_conductance_per_fOhm_m2": 1.17, "percent_of_channels_reflected": 27.1, "program's_estimate_of_the_k_sum's_error_in_the_conductance_percent": 0.4}, "LAK": {"specific_resistance_fOhm_m2": 0.337, "conductance_per_fOhm_m2": 0.8349, "perfect_crystal's_ballistic_conductance_per_fOhm_m2": 1.16, "percent_of_channels_reflected": 28.1, "program's_estimate_of_the_k_sum's_error_in_the_conductance_percent": 0.4}}, "clean_boundary's_specific_resistance_fOhm_m2": {"r²SCAN": 0.117, "PBEsol": 0.116, "LAK": 0.12}, "added_resistance_fOhm_m2": {"r²SCAN": 0.206, "PBEsol": 0.203, "LAK": 0.217}, "added_as_percent_of_the_clean": {"r²SCAN": 176, "PBEsol": 176, "LAK": 180}, "agreement": "All 3 methods with a value have it raise the resistance, by 176% to 180%.", "in_r²SCAN": {"guest's_neighbours_within_1.25_times_its_shortest_bonds_A": {"Cu": [2.08, 2.08, 2.14, 2.24, 2.24, 2.24, 2.24, 2.41, 2.41]}, "widening_over_the_clean_boundary_A": 0.15, "grains'_slide_from_the_start_A": 0.01, "largest_change_in_a_distance_under_3.5_A_from_the_start_A": 0.14, "guest's_Bader_charge_e": -0.35}, "notes_on_the_results": {"doubts": ["In r²SCAN and PBEsol and LAK this cell or the clean one lacks the second, refined self-consistent run, so their difference is less sure."]}}], "the_boundary": {"about": "In r²SCAN, for the clean boundary in the periodic bicrystal. A bond joins atoms within 3.05 Å. An atom is disturbed if its neighbours lie, as a root mean square, over a tenth of the shortest bond from their places in either grain.", "lattice_constants_A": [3.576, 3.576, 3.576], "energy_J_m2": 0.842, "excess_volume_A3_per_A2": 0.23, "repeat's_area_A2": 23.0, "the_boundary's_plane_is": "a mirror", "disturbed_atoms_per_nm2": 34.7, "net_bonds_missing_per_nm2": 13.0, "shortest_distances_A": {"bicrystal": {"Cu–Cu": 2.27}, "bulk": {"Cu–Cu": 2.53}}}, "structure_at_4.34_guests_per_nm2": {"guest's_place_among_the_atoms_between_counted_from_0": 20, "repeat_in_the_plane_A": [[3.5757, 0.0, 0.0], [1.7878, 6.4461, 0.0]], "lower_crystal": {"fills_the_heights_below_A": 3.124, "vectors_A": [[-3.5757, 0.0, 0.0], [-1.7878, -6.4461, 0.0], [0.0, 2.4793, 0.4959]], "atoms_A": [["Cu", 0.0, -0.008, 6.348]]}, "atoms_between_A": [["Cu", 1.788, 4.456, 3.372], ["Cu", 3.576, 0.485, 3.871], ["Cu", 3.576, 2.973, 4.355], ["Cu", 3.576, 5.446, 4.873], ["Cu", 1.788, 1.482, 5.349], ["Cu", 1.788, 3.964, 5.857], ["Cu", 1.788, 6.433, 6.363], ["Cu", 3.576, 2.481, 6.821], ["Cu", 3.576, 4.947, 7.38], ["Cu", 1.788, 0.979, 7.82], ["Cu", 1.788, 3.475, 8.35], ["Cu", 1.788, 5.92, 8.879], ["Cu", 3.576, 1.995, 9.25], ["Cu", 3.576, 4.445, 9.927], ["Cu", 1.788, 0.461, 10.276], ["Cu", 1.788, 3.007, 10.851], ["Cu", 1.788, 5.394, 11.465], ["Cu", 3.576, 1.513, 11.617], ["Cu", 1.788, 0.075, 12.774], ["Cu", 3.576, 3.841, 12.774], ["B", 1.788, 2.219, 12.774], ["Cu", 3.576, 1.512, 13.931], ["Cu", 1.788, 5.394, 14.083], ["Cu", 1.788, 3.007, 14.697], ["Cu", 1.788, 0.46, 15.272], ["Cu", 3.576, 4.445, 15.621], ["Cu", 3.576, 1.996, 16.298], ["Cu", 1.788, 5.92, 16.669], ["Cu", 1.788, 3.476, 17.198], ["Cu", 1.788, 0.979, 17.728], ["Cu", 3.576, 4.948, 18.168], ["Cu", 3.576, 2.482, 18.727], ["Cu", 0.0, -0.013, 19.185], ["Cu", 1.788, 3.964, 19.69], ["Cu", 1.788, 1.483, 20.199], ["Cu", 3.576, 5.447, 20.674], ["Cu", 3.576, 2.974, 21.192], ["Cu", 3.576, 0.485, 21.676], ["Cu", 1.788, 4.456, 22.175]], "upper_crystal": {"fills_the_heights_above_A": 22.423, "vectors_A": [[3.5757, 0.0, 0.0], [1.7878, 6.4461, 0.0], [0.0, -2.4793, 0.4959]], "atoms_A": [["Cu", 0.0, -0.008, 19.2]]}}, "run_times": ["r²SCAN relaxation between two leads, in our DFT code (66 atoms): 12 s on one H200.", "r²SCAN relaxation of a bicrystal and its third vector, in our DFT code, 2 runs (150 to 151 atoms): 89 to 235 s each on 32 vCPUs (AMD EPYC, AMD EPYC 9755).", "r²SCAN relaxation between two leads, in our DFT code, 2 runs (67 to 199 atoms): 109 to 374 s each on 32 vCPUs (AMD EPYC).", "r²SCAN transmission in our DFT code, 2 runs (98 to 295 atoms): 50 to 436 s each on one H100.", "PBEsol transmission in our DFT code, 3 runs (98 to 295 atoms): 50 to 419 s each on one H100.", "LAK transmission in our DFT code, 2 runs (99 to 295 atoms): 117 to 546 s each on one H100.", "LAK transmission in our DFT code (98 atoms): 562 s on 32 vCPUs (AMD EPYC).", "r²SCAN relaxation of a bicrystal and its third vector, in our DFT code, 2 runs (50 to 51 atoms): 28 to 105 s each on 16 vCPUs (AMD EPYC, Intel Xeon).", "r²SCAN transmission in our DFT code (99 atoms): 2,050 s on 32 vCPUs (Intel Xeon)."]}